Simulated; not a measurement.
{"formula": "IrSbSe", "space_group": "P2_13", "property": "refractive index and optical absorption", "method": {"name": "r²SCAN by independent particles, moved to HSE06's gap, without excitons, local fields, phonons or spin–orbit coupling", "program": "dft", "known_error": "In our tests on 54 crystals with direct gaps over 1.2 eV, it missed the refractive index measured below the gap by 3% on average, while Abbe numbers were about a quarter too high, and absorption near the edge was often only half the measured."}, "notes": ["If p, d or f levels of Ir and Sb form a band edge, spin–orbit coupling mixes them, which can brighten a weak or forbidden transition, though not one that parity forbids.", "The onsets share the error of HSE06's gap. In our tests on nine compounds of Pd, Pt or Ir without moments, none an oxide, fluoride or chloride, HSE06 missed the measured gap by 0.3 eV on average, either way.", "Coordinates of k are in the reciprocal axes of the conventional cell.", "The remaining notes are on the crystal's structure and ground state.", "The gap in r²SCAN is typically 20 to 30% too narrow, by our tests."], "caution": "Some of these results are doubtful; see the notes after them.", "values": {"refractive_index_at_long_wavelengths": 3.82, "electronic_permittivity": 14.6, "refractive_index_at_589_nm": 4.85, "abbe_number": null, "onset_of_direct_absorption_at_1_per_μm_eV": 2.07, "onset_above_band_gap_eV": 0.16, "onset_of_direct_absorption_at_10_per_μm_eV": 2.21, "direct_absorption_at_589_nm_per_μm": 2.6, "efficiency_of_an_ideal_solar_cell_0.5_μm_thick_by_direct_absorption_percent": 19.3}, "structure": {"cell": {"a": 6.229}, "sites": [["Ir", "4a", 0.254, 0.254, 0.254], ["Sb", "4a", 0.626, 0.626, 0.626], ["Se", "4a", 0.8703, 0.8703, 0.8703]], "relaxed_in": "r²SCAN", "starting_structure": "a calculated one from the Materials Project"}, "ground_state": {"method": "r²SCAN", "program": "dft", "energy_above_hull_meV_per_atom": 0, "magnetic_order": "none"}, "notes_on_the_results": {"notes": ["Every transition is moved up by 0.39 eV, which makes the least direct gap 2.06 eV, as in HSE06. The band gap in HSE06 is 1.91 eV, and without phonons nothing is absorbed between the two.", "The transition across r²SCAN's least direct gap, at a point near k = (0.33, 0.29, 0), is weak: its Kane energy 2|p|²/m is 0.43 eV, as a mean over polarisations. The first transition at that point whose mean Kane energy is 1 eV or more lies 1.18 eV higher.", "Up to 9 eV, the mean ε₂, smoothed, has a peak of 23 at 3.4 eV.", "Light of 589 nm lies above the direct gap, so the index there is the real part of a complex one, which we haven't tested and which can change fast with the wavelength. The index rises by 1.0229 from 656 to 486 nm, for an Abbe number of 3.8, which doesn't count, since the crystal absorbs at or near those wavelengths.", "Sunlight (AM1.5G) offers 16.7 mA/cm² above the band gap of 1.91 eV, of which a film 500 nm thick on a mirror, with no reflection at its front, absorbs 13.0 by direct transitions. With only the radiative loss of a perfect absorber with that gap, a film's efficiency would be 19.3%.", "Spin–orbit coupling, which is left out, narrows the least direct gap by 0.10 eV, and may move the onsets by as much."]}, "run_times": {"this_property": ["HSE06 single point with band energies (12 atoms, 54 k-points, bands at 4 k-points): 45 s on 16 vCPUs (AMD EPYC).", "r²SCAN single point with independent-particle optics, 2 runs (12 atoms, 5×5×5 k-mesh): 11 s (1 k-point for the optics, 40 empty bands) and 3.4 min (67 empty bands) on 4 vCPUs (AMD EPYC).", "Together these used 26 vCPU-minutes."]}}